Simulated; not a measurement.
{"formula": "Mg2MnPd3", "space_group": "C2/m", "property": "orbital make-up of the electronic states", "method": {"name": "r²SCAN, with Löwdin's projections of the states", "program": "our DFT code", "known_error": "In our tests on 61 crystals, our DFT code and VASP agreed within 0.05 eV on a centre and 1 point on a share nine times in ten, but another choice of orbitals often changes a share by 10 to 60% of itself, and typically moves a centre by 0.1 eV, or by 0.3 for an early metal's d and 0.7 for a metal's p."}, "notes": ["Our DFT code projects the states on free atoms' orbitals, made orthogonal by Löwdin's method, and our own script averages over energy, so counts and shares are approximate.", "A shell's centre is the mean energy of the middle 80% of its filled states, over all its element's atoms, and its marks are the means around their 10% and 90% points. Its count includes its share of the bonds, so a formally empty shell has one too.", "Energies are from the Fermi level, and states are counted down to −12 eV. A shell may have gaps between its marks, so its centre is a mean and needn't be a level. Weight in a distant band can pull a mark far out, and the centre too.", "Densities of states are of both spins, and are converged to about 5%, except beside narrow peaks and in dips. Those at the Fermi level are averaged over about 0.1 eV, so beside a steep edge they take in its tail.", "The remaining notes are on the crystal's structure and ground state.", "r²SCAN can give a metal moments that are too large, or that the real one lacks, and can choose the wrong order."], "caution": "Some of these results are doubtful; see the notes after them.", "structure": {"cell": {"a": 8.025, "b": 4.256, "c": 10.896, "beta": 96.55}, "sites": [["Mg", "2a", 0, 0, 0], ["Mg", "2c", 0, 0, 0.5], ["Mg", "4i", 0.3288, 0, 0.3316], ["Mn", "4i", 0.3365, 0, 0.8337], ["Pd", "4i", 0.0044, 0, 0.7527], ["Pd", "4i", 0.3318, 0, 0.0828], ["Pd", "4i", 0.3356, 0, 0.5853]], "relaxed_in": "r²SCAN", "starting_structure": "a calculated one from the Alexandria database"}, "values": {"filled_shells": {"Mn 3d": {"electrons_per_atom": 5.4, "centre_eV": -3.56, "lower_mark_eV": -5.0, "upper_mark_eV": -1.9}, "Pd 4d": {"electrons_per_atom": 9.6, "centre_eV": -3.46, "lower_mark_eV": -4.9, "upper_mark_eV": -2.1}}, "states_at_the_fermi_level_per_eV_per_atom": 0.31, "mean_states_per_eV_per_atom_in_ranges_from_the_fermi_level": {"−1.5 to 0 eV": 0.26, "−0.3 to 0 eV": 0.22, "0 to 0.3 eV": 0.41, "0 to 1.5 eV": 0.46}, "shares_at_the_fermi_level_percent": {"Pd 4d": 20, "Mn 3d": 12, "the rest": 69}, "states_at_the_fermi_level_per_eV_per_atom_of_its_element": {"Mn 3d": 0.21, "Pd 4d": 0.12}}, "ground_state": {"method": "r²SCAN", "program": "our DFT code", "energy_above_hull_meV_per_atom": 21, "magnetic_order": "antiferromagnetic"}, "notes_on_the_results": {"notes": ["Within 1.5 eV of the Fermi level the density of states, per eV and atom and averaged over about 0.1 eV, is highest (0.66) at the upper end of that range. Within 1.5 eV of the Fermi level it is lowest (0.17) at −0.35 eV.", "The rest of the states lies in shells that aren't named, such as most elements' outer s, or in no orbital, as between the atoms. At the Fermi level it is so large that the named shells are a poor description. Most metals' empty p shells aren't projected on, so their neighbours' counts and shares take in part of that weight.", "The remaining notes are on the crystal's structure and ground state.", "The crystal's relaxation began in space group P-3m1 with 12 atoms in the primitive cell, and didn't keep that symmetry.", "Against the structure on which the magnetic orders were first compared, the lowest one's relaxation strains the crystal by up to 8.1%."]}, "run_times": {"this_property": ["Our DFT code, r²SCAN single point with density of states (24 atoms, 160 k-points, 864-point k-mesh for the density of states, spin-polarised): 9.7 min on 16 vCPUs (AMD EPYC)."]}}